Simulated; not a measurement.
{"formula": "Cs2NaBiCl6", "space_group": "Fm-3m", "property": "refractive index and optical absorption", "method": {"name": "r²SCAN with spin–orbit coupling, by independent particles, with the shift that would give HSE06's gap without the coupling, and without excitons, local fields or phonons", "program": "dft", "known_error": "In our tests it missed 15 measured gaps of compounds of Tl, Pb or Bi by 0.4 eV on average, mostly too low, and eight refractive indices were 4% too high."}, "notes": ["Each transition is smeared by 0.1 eV, which limits how well an onset is placed.", "The remaining notes are on the crystal's structure and ground state.", "Without spin–orbit coupling, the gap in r²SCAN+rVV10 of a compound of Pb, Bi or Po can be far wider than the real one, as it is in PbTe and Bi₂Te₃.", "With spin–orbit coupling a gap in r²SCAN+rVV10 is usually too narrow, so it needn't be nearer the real one than the gap without."], "structure": {"cell": {"a": 10.767}, "sites": [["Cs", "8c", 0.25, 0.25, 0.25], ["Na", "4a", 0, 0, 0], ["Bi", "4b", 0.5, 0.5, 0.5], ["Cl", "24e", 0.2502, 0, 0]], "relaxed_in": "r²SCAN+rVV10", "starting_structure": "a measured one from the Crystallography Open Database"}, "values": {"refractive_index_at_long_wavelengths": 1.83, "electronic_permittivity": 3.33, "refractive_index_at_589_nm": 1.88, "abbe_number": 18, "onset_of_direct_absorption_at_1_per_μm_eV": 4.03, "onset_above_band_gap_eV": 0.32, "onset_of_direct_absorption_at_10_per_μm_eV": 4.03, "direct_absorption_at_589_nm_per_μm": 0, "efficiency_of_an_ideal_solar_cell_0.5_μm_thick_by_direct_absorption_percent": 0.0}, "measured": ["The measured optical gap is 3.4 eV, below an exciton's absorption peak at 325 nm, at an unstated temperature, by optical absorption, on a film, taken here to be of the form with space group Fm-3m (Tran et al., Inorganic Chemistry, 2024).", "A measured optical gap includes the effect of vibrations, which usually narrow it, by as much as 1 eV in the widest gaps. The exciton's binding lowers it too, and only some calculations include that. It can lie above a calculated one where the gap is indirect or forbidden, or where it is read from a Tauc plot, which depends on the kind of transition that is assumed."], "ground_state": {"method": "r²SCAN+rVV10", "program": "dft", "energy_above_hull_meV_per_atom": 0, "magnetic_order": "none"}, "notes_on_the_results": {"notes": ["Every transition is moved up by 0.50 eV, which without the coupling would make the least direct gap 4.87 eV, as in HSE06. The coupling narrows r²SCAN's least direct gap by 0.85 eV, to 3.53 eV, which the shift makes 4.03 eV. It narrows r²SCAN's band gap by 0.99 eV, and the same change turns the 4.69 eV in HSE06 into 3.70 eV.", "Up to 11 eV, the mean ε₂, smoothed, has peaks of 3.7 at 4.1 eV, 4.0 at 5.9 eV, 2.7 at 7.6 eV and 3.7 at 9.2 eV.", "Without the coupling, by the same functional and shift, absorption would reach 1 per μm at 4.87 eV, which is 0.18 eV above its band gap of 4.69 eV; the index at 589 nm would be 1.84; the Abbe number would be 25.8; a film's efficiency would be 0.0%."]}, "run_times": {"this_property": ["r²SCAN single point, 2 runs (10 atoms): 4 s (3×3×3 k-mesh) and 4 s (5×5×5 k-mesh) on 4 vCPUs (AMD EPYC).", "r²SCAN single point with band energies, 2 runs (10 atoms, 3×3×3 k-mesh): 6 s (bands at 22 k-points) and 10 s (bands at 13 k-points) on 4 vCPUs (AMD EPYC).", "HSE06 single point with band energies (10 atoms, 16 k-points, bands at 2 k-points): 7 s on 16 vCPUs (AMD EPYC).", "r²SCAN+SOC single point with band energies (10 atoms, 3×3×3 k-mesh, with a search for the band edges over many further k-points): 7 s on 16 vCPUs (AMD EPYC).", "r²SCAN+SOC single point with independent-particle optics (10 atoms, 4×4×4 k-mesh, 24×24×24 k-mesh for the optics, 110 empty bands): 14 min on 32 vCPUs (AMD EPYC).", "r²SCAN single point with independent-particle optics (10 atoms, 4×4×4 k-mesh, 24×24×24 k-mesh for the optics, 55 empty bands): 91 s on 16 vCPUs (AMD EPYC).", "r²SCAN single point with independent-particle optics (10 atoms, 4×4×4 k-mesh, 55 empty bands): 91 s on 4 vCPUs (AMD EPYC).", "Together these used 8.1 vCPU-hours."]}}